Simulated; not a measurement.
{"formula": "C8H16Cl5NbO2", "space_group": "P-1", "property": "relaxed structure and formation energy", "method": {"name": "r²SCAN+rVV10", "program": "dft", "known_error": "On molecular and organic crystals with hydrogen in our tests, none with a Hubbard U, it put 14 formation energies 0.1 eV per atom below their measured enthalpies, and made volumes 5% too small, on average. Its competing phases and elements may have used any of our builds. Put on one zero, their energies agreed within 0.13 meV per atom in nine of ten, but about one magnetic run in fifty ended in another state."}, "notes": ["The hull is built from a list of measured and predicted phases of these elements, in the same method. Most of those were relaxed by a learned potential and then loosely by DFT, which in a few left the potential's cell as it was.", "In our tests the cohesive energies of 22 transition metals missed by 0.4 eV per atom on average, and a compound carries its elements' errors in proportion.", "The formation energy leaves out zero-point energy, which matters with so much hydrogen.", "The cohesive energy is relative to free atoms, and not to free molecules.", "An organic compound can lie far above the hull and still keep, since its bonds change only over high barriers.", "The groups are judged by their atoms' distances, and leave out bonds to metals.", "A label such as H1 counts that element's sites, in the structure's order.", "The formation energy is relative to bcc Nb, H₂ molecules, graphite, O₂ molecules and Cl₂ molecules.", "Our list of phases has no other structure of this formula, so none was compared.", "In a crystal of molecules, the gap in r²SCAN+rVV10 was typically 35 to 45% narrower than by G₀W₀ in our tests."], "structure": {"cell": {"a": 6.539, "b": 8.752, "c": 13.491, "alpha": 86.42, "beta": 89.29, "gamma": 76.56}, "sites": [["Nb", "2i", 0.1531, 0.2199, 0.2275], ["H", "2i", 0.0055, 0.2901, 0.8393], ["H", "2i", 0.0562, 0.0925, 0.8011], ["H", "2i", 0.1002, 0.887, 0.9684], ["H", "2i", 0.1918, 0.6779, 0.9781], ["H", "2i", 0.2158, 0.1415, 0.8959], ["H", "2i", 0.2259, 0.6046, 0.4553], ["H", "2i", 0.2204, 0.7879, 0.5079], ["H", "2i", 0.2177, 0.2461, 0.5669], ["H", "2i", 0.2128, 0.4481, 0.872], ["H", "2i", 0.349, 0.7978, 0.9159], ["H", "2i", 0.3779, 0.5856, 0.3012], ["H", "2i", 0.4041, 0.6225, 0.5514], ["H", "2i", 0.4072, 0.1654, 0.477], ["H", "2i", 0.4063, 0.0751, 0.5994], ["H", "2i", 0.4332, 0.3063, 0.9154], ["H", "2i", 0.4698, 0.4801, 0.8487], ["C", "2i", 0.1258, 0.1831, 0.828], ["C", "2i", 0.1892, 0.7849, 0.9312], ["C", "2i", 0.3221, 0.6786, 0.4835], ["C", "2i", 0.3823, 0.1871, 0.5552], ["C", "2i", 0.3756, 0.3927, 0.8539], ["C", "2i", 0.3832, 0.3125, 0.7607], ["C", "2i", 0.4755, 0.7174, 0.4103], ["C", "2i", 0.4819, 0.6611, 0.3174], ["O", "2i", 0.0895, 0.7758, 0.8412], ["O", "2i", 0.2654, 0.2145, 0.7493], ["Cl", "2i", 0.0168, 0.4295, 0.3317], ["Cl", "2i", 0.0952, 0.0395, 0.3561], ["Cl", "2i", 0.2095, 0.4136, 0.0992], ["Cl", "2i", 0.3134, 0.01, 0.1219], ["Cl", "2i", 0.5041, 0.2072, 0.2823]], "relaxed_in": "r²SCAN+rVV10", "before_relaxation": {"source": "a measured one from the Crystallography Open Database", "space_group": "P-1", "cell": {"a": 6.552, "b": 8.881, "c": 13.589, "alpha": 85.97, "beta": 89.24, "gamma": 76.91}, "sites": [["Nb", "2i", 0.1521, 0.2217, 0.2258], ["H", "2i", 0.0224, 0.2862, 0.8384], ["H", "2i", 0.0394, 0.1164, 0.8017], ["H", "2i", 0.132, 0.8717, 0.9639], ["H", "2i", 0.1905, 0.6862, 0.9743], ["H", "2i", 0.198, 0.1434, 0.8838], ["H", "2i", 0.2223, 0.6248, 0.4501], ["H", "2i", 0.2307, 0.7747, 0.5074], ["H", "2i", 0.2374, 0.2446, 0.5666], ["H", "2i", 0.2421, 0.4237, 0.8747], ["H", "2i", 0.345, 0.7785, 0.9173], ["H", "2i", 0.3761, 0.6065, 0.3045], ["H", "2i", 0.3878, 0.6124, 0.5376], ["H", "2i", 0.4028, 0.1771, 0.4841], ["H", "2i", 0.4102, 0.0878, 0.5909], ["H", "2i", 0.4584, 0.3064, 0.9062], ["H", "2i", 0.46, 0.4679, 0.8464], ["C", "2i", 0.1191, 0.1888, 0.824], ["C", "2i", 0.198, 0.778, 0.9312], ["C", "2i", 0.3145, 0.6791, 0.4825], ["C", "2i", 0.3822, 0.1899, 0.5548], ["C", "2i", 0.3874, 0.3828, 0.855], ["C", "2i", 0.3899, 0.308, 0.7607], ["C", "2i", 0.4704, 0.718, 0.4102], ["C", "2i", 0.4747, 0.6663, 0.3177], ["O", "2i", 0.0926, 0.7747, 0.8423], ["O", "2i", 0.2641, 0.219, 0.7469], ["Cl", "2i", 0.0145, 0.428, 0.3264], ["Cl", "2i", 0.0931, 0.0453, 0.3528], ["Cl", "2i", 0.2076, 0.4121, 0.0985], ["Cl", "2i", 0.3109, 0.0167, 0.1222], ["Cl", "2i", 0.4948, 0.211, 0.281]]}}, "values": {"formation_energy_eV_per_atom": -0.537, "energy_above_hull_meV_per_atom": 90, "cohesive_energy_eV_per_atom": 4.23, "band_gap_eV": 2.7, "gap_is_direct": false, "least_direct_gap_eV": 2.72, "density_g_per_cm3": 1.84, "volume_Å3_per_atom": 11.71, "magnetic_order": "none", "covalent_groups_of_non_metals_per_formula_unit": {"C7H13O": 1, "CH3O": 1}, "dimensions_of_bonding": 0, "is_polar": false, "nearest_neighbours_Å": {"H–C": 1.08, "C–O": 1.3, "C–C": 1.37, "Nb–O": 1.84, "Nb–Cl": 2.36}, "neighbours": {"Nb": "1 O at 1.84 Å and 5 Cl at 2.36 to 2.43 Å [NbOCl₅ octahedron, angles 85 to 98°]", "H1, H2, H3, H4, H5, H6, H7, H8, H9, H10, H11, H12, H13, H14, H15 and H16": "1 C at 1.08 to 1.10 Å", "C1 and C2": "3 H at 1.08 to 1.09 Å and 1 O at 1.40 to 1.45 Å", "C3, C4 and C5": "3 H at 1.09 to 1.10 Å and 1 C at 1.47 to 1.48 Å", "C6": "1 O at 1.30 Å and 2 C at 1.41 and 1.47 Å", "C7": "3 C (1 at 1.37 and 2 at 1.48 Å)", "C8": "1 H at 1.08 Å and 2 C at 1.37 and 1.41 Å (C–C–C 126°)", "O1": "1 C at 1.40 Å and 1 Nb at 1.84 Å (C–O–Nb 149°)", "O2": "2 C at 1.30 and 1.45 Å (120° apart)", "Cl1, Cl2, Cl3, Cl4 and Cl5": "1 Nb at 2.36 to 2.43 Å"}, "lowest_mixture_of_other_formulas": [{"formula": "CH4", "space_group": "I-43m", "share_of_atoms": 0.469, "formation_energy_eV_per_atom": -0.258, "structure_is_from": "the Materials Project"}, {"formula": "(H3O)Cl", "space_group": "R3m", "share_of_atoms": 0.208, "formation_energy_eV_per_atom": -0.969, "structure_is_from": "the Materials Project"}, {"formula": "C", "share_of_atoms": 0.156}, {"formula": "NbOCl3", "space_group": "P-42_1m", "share_of_atoms": 0.104, "formation_energy_eV_per_atom": -1.979, "structure_is_from": "the Materials Project"}, {"formula": "NbCl5", "space_group": "C2/m", "share_of_atoms": 0.062, "formation_energy_eV_per_atom": -1.579, "structure_is_from": "the Materials Project"}], "energy_above_that_mixture_meV_per_atom": 90}, "measured": ["Measured at 100 K: a = 6.552 Å, b = 8.881 Å, c = 13.589 Å, α = 85.97°, β = 89.24° and γ = 76.91° (Marchetti et al., Dalton Transactions, 2009; COD 7002338). The relaxed volume is 2.5% smaller. In the measured cell, the relaxed fractional coordinates put every atom but H within 0.11 Å of its measured place, and every H within 0.26 Å. A measured place of H is often rough, above all where it was found with X-rays, which hardly see H and put it too near the atom that it is bonded to."], "notes_on_the_results": {"notes": ["DFT reaches this structure both by itself and after a learned potential has taken the relaxation's first steps. No distortion of lower symmetry was looked for, except any that an order of spins or orbitals brings, so the crystal may be unstable against one.", "The strongest bonds, judged by their lengths, form separate C₇H₁₃O and NbH₃COCl₅ groups, and the shortest contact between those is H–H at 2.31 Å. That joins two of one kind of part, and not parts of different kinds. Between atoms other than H it is O–Cl at 3.15 Å.", "No moments survive from a start with parallel spins.", "The band gap is indirect, from the zone-boundary point k = (0.5, 0.5, 0) to the zone-boundary point k = (0.5, 0, −0.5). The least direct gap lies at a point near k = (0.44, 0.57, 0.15). Here k is in the reciprocal axes of the conventional cell."]}, "run_times": {"relaxation_and_ground_state": ["The learned potential PET-MAD, first guess at the structure, which DFT may not use (64 atoms): 42 s on 4 vCPUs (AMD EPYC).", "r²SCAN+rVV10 single point, 2 runs (64 atoms, spin-polarised): 16 s (18 k-points) and 18 s (12 k-points) on 16 vCPUs (AMD EPYC).", "r²SCAN+rVV10 relaxation, 3 runs (64 atoms): from 28 s (60 k-points, 2 steps) to 42 s (12 k-points, 12 steps) on 16 vCPUs (AMD EPYC), summing to 1.8 min.", "r²SCAN+rVV10 single point with band energies, 3 runs (64 atoms, 18 k-points): from 11 s (bands at 15 k-points) to 28 s (bands at 59 k-points) on 16 vCPUs (AMD EPYC), summing to 66 s.", "Together these used 59 vCPU-minutes."]}}